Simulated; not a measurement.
{"formula": "Ni4AuGa3", "space_group": "P4/mmm", "property": "optical response and colour of a metal", "method": {"name": "r²SCAN", "program": "dft", "known_error": "In our tests on 21 metals, its reflectance near 633 nm missed the measured one by 4 percentage points in the median, but by 19 to 28 in copper, TiN and AuAl₂, and in an earlier test by 38 in VN."}, "notes": ["The spectrum is that of independent particles, without local fields or spin–orbit coupling. The free electrons' damping isn't calculated, but taken as 0.1 eV. The transitions between bands are smeared by 0.1 eV, and their lifetimes, which would smooth peaks and dips, are left out.", "A reflectance is a flat surface's at normal incidence, and the colour is that of its mirror reflection in daylight. They and ε are means over polarisations. The film is free-standing and has that mean ε, and the sunlight is AM1.5G. The sphere is far smaller than the wavelength, and a value for a range is a mean over photon energy.", "The lowest plasmon is taken as the first energy at which ε₁ rises through zero with an ε₂ under 2, or under 5 if that zero is sharp. The strongest peak of energy loss can lie far higher. Over 8 eV ε₁ often grazes zero, so the plasmon can be many eV wide, and another zero could have counted. Its energy hasn't been tested against measurement."], "structure": {"cell": {"a": 3.942, "c": 6.405}, "sites": [["Ni", "4i", 0, 0.5, 0.2724], ["Au", "1a", 0, 0, 0], ["Ga", "1b", 0, 0, 0.5], ["Ga", "1c", 0.5, 0.5, 0], ["Ga", "1d", 0.5, 0.5, 0.5]], "relaxed_in": "r²SCAN", "starting_structure": "a calculated one from the Alexandria database"}, "values": {"unscreened_plasma_energy_of_free_electrons_eV": 5.3, "least_unscreened_plasma_energy_over_polarisations_eV": 5.24, "polarisation_of_plasmon_and_onset": "none, as they are those of the mean ε", "lowest_plasmon_eV": 15.0, "interband_onset_eV": null, "reflectance_percent": {"450 nm": 44, "550 nm": 49, "633 nm": 55, "650 nm": 56}, "permittivity_at_633_nm": {"ε1": -4.2, "ε2": 13}, "interband_ε2": {"0.5 eV": 71, "0.75 eV": 38, "1 eV": 29, "1.25 eV": 22, "1.5 eV": 17, "2 eV": 13, "3 eV": 8.0, "5 eV": 11}, "plasmonic_quality_−ε1/ε2_at_633_nm": 0.31, "colour_CIELAB": {"L*": 76, "a*": -1, "b*": 6, "C*": 6}, "sunlight_absorbed_by_an_opaque_piece_percent": 39, "daylight_through_a_10_nm_film_percent": 33, "width_of_hyperbolic_range_eV": 0.0, "absorption_of_a_small_sphere_in_water_um2_per_um3": {"400 to 700 nm": 23, "700 to 1350 nm": 6.2}, "mean_interband_ε2_from_800_to_2500_nm": 33}, "ground_state": {"method": "r²SCAN", "program": "dft", "energy_above_hull_meV_per_atom": 56, "magnetic_order": "none"}, "notes_on_the_results": {"notes": ["The free electrons' plasma energy is 5.30 eV (5.3 across c and 5.2 along c). The mean ε₁ first rises through zero at 2.93 eV, but with an ε₂ of 8.3 that is too damped to count as a plasmon. The lowest zero that is sharp, or has little loss, is the plasmon at 15.00 eV.", "Up to 8 eV, the mean ε₂ of the transitions between bands has a local peak of 12 at 4.6 eV. It is already over 1 at 0.3 eV, the lowest energy that is looked at, so no onset is given. A clear window, in which it stays under 1 just above the plasmon, is looked for only where the plasmon lies under 5 eV.", "At 633 nm, by axis, ε is −2.2 + 14i across c and −8.1 + 13i along c. Depending on the polarisation, it reflects 51% across c and 62% along c, a contrast of 11 points.", "Between 0.5 and 5 eV, a small sphere of it in water absorbs with its most prominent peak at 2.92 eV, where its cross-section for each volume is 32 μm² per μm³ and ε is −0.34 + 7.1i for the polarisation that absorbs most. By 5 eV that cross-section has risen further, to 42. The sphere's plasmon needs ε₁ near −3.5 and a small ε₂.", "From 4.96 eV to 5.46 eV, ε₁ is negative for one polarisation and positive for another, and that is the widest of several such stretches. But to count as hyperbolic it has to be larger in size than ε₂ in both, and no such range is 0.05 eV wide. Within that stretch it comes nearest at 5.32 eV, where ε is −0.93 + 9.7i across c and 1.1 + 11i along c."]}, "run_times": {"this_property": ["r²SCAN single point with independent-particle optics (8 atoms, 576 k-points, 121 bands, k·p interpolation between the k-points): 97 s on 4 vCPUs (AMD EPYC)."]}}